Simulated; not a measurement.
{"formula": "Rb2ThBr2Cl4", "space_group": "I4/mmm", "property": "refractive index and optical absorption", "method": {"name": "r²SCAN+rVV10 by independent particles, moved to HSE06's gap, without excitons, local fields, phonons or spin–orbit coupling", "program": "dft", "known_error": "In our tests on 54 crystals with direct gaps over 1.2 eV, it missed the refractive index measured below the gap by 3% on average, while Abbe numbers were about a quarter too high, and absorption near the edge was often only half the measured."}, "notes": ["The onsets rest on HSE06's gap, which is too narrow in such halides, and leave out excitons, which lower a real edge and so take back part of that error. In our tests on five, that gap lay from 1.5 eV under the measured edge of absorption to 0.3 above it.", "The remaining notes are on the crystal's structure and ground state.", "The gap of a halide in r²SCAN+rVV10 is typically 25 to 35% too narrow, by our tests.", "With spin–orbit coupling a gap in r²SCAN+rVV10 is usually too narrow, so it needn't be nearer the real one than the gap without."], "caution": "Some of these results are doubtful; see the notes after them.", "values": {"refractive_index_at_long_wavelengths": 1.73, "electronic_permittivity": 2.99, "refractive_index_at_589_nm": 1.76, "refractive_index_at_589_nm_by_polarisation": {"across c": 1.75, "along c": 1.78}, "birefringence_at_long_wavelengths": 0.024, "birefringence_at_589_nm": 0.027, "abbe_number": 37, "onset_of_direct_absorption_at_1_per_μm_eV": 6.06, "onset_above_band_gap_eV": 0.29, "onset_of_direct_absorption_at_10_per_μm_eV": 6.13, "direct_absorption_at_589_nm_per_μm": 0, "efficiency_of_an_ideal_solar_cell_0.5_μm_thick_by_direct_absorption_percent": 0.0}, "structure": {"cell": {"a": 7.426, "c": 10.864}, "sites": [["Rb", "4d", 0, 0.5, 0.25], ["Th", "2a", 0, 0, 0], ["Br", "4e", 0, 0, 0.2615], ["Cl", "8h", 0.2536, 0.2536, 0]], "relaxed_in": "r²SCAN+rVV10", "starting_structure": "a calculated one from the Alexandria database"}, "ground_state": {"method": "r²SCAN+rVV10", "program": "dft", "energy_above_hull_meV_per_atom": 55, "magnetic_order": "none"}, "notes_on_the_results": {"notes": ["Every transition is moved up by 0.93 eV, which makes the least direct gap 5.77 eV, as in HSE06. That is also its band gap.", "The transition across r²SCAN+rVV10's least direct gap, at Γ, is weak: its Kane energy 2|p|²/m is 0.02 eV, as a mean over polarisations (0.02 across c and 0.00 along c). That is summed over the 2 transitions within about 0.03 eV of the lowest. The first transition at that point whose mean Kane energy is 1 eV or more lies 0.35 eV higher.", "The polarisations' onsets lie close together: their spread, from where one reaches 1 per μm to where all do, is 0.03 eV.", "Up to 13 eV, the mean ε₂, smoothed by 0.1 eV, has peaks of 3.7 at 6.9 eV, 4.3 at 9.6 eV and 3.6 at 10.7 eV.", "Spin–orbit coupling, which is left out, narrows the least direct gap by 0.17 eV, and may move the onsets by as much."]}, "run_times": {"this_property": ["HSE06 single point with band energies (9 atoms, 16 k-points, bands at 2 k-points): 12 s on 16 vCPUs (Intel Xeon).", "r²SCAN+rVV10 single point with independent-particle optics (9 atoms, 75 k-points, 100 bands, k·p interpolation between the k-points): 71 s on 4 vCPUs (Intel Xeon).", "r²SCAN+rVV10 single point with independent-particle optics (9 atoms, 75 k-points, 1 k-point for the optics, 41 empty bands): 17 s on 4 vCPUs (Intel Xeon).", "Together these used 9.1 vCPU-minutes."]}}